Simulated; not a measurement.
{"material": "amorphous SiO₂/largely crystalline HfO₂ with an oxide layer of 75% Yb and 25% Ba", "family": "dipole layers between amorphous silica and largely crystalline hafnia", "design": {"dopant": "Ba", "codopant": "Yb", "share": 75}, "added_cations_1e14_per_cm2": {"Ba": 1.81, "Yb": 5.44}, "method": "Learned potentials made this structure. NEP89 quenched the two films, and PET-MAD relaxed them, and then, with every mass set to 25 u, melted the middle of the stack at 5000 K, held it at 3200 K for 4.5 ps, cooled it to 1400 K in 9 ps and then to 100 K, and relaxed it. r²SCAN in VASP at 420 eV (PAW, Γ point, dipole correction) then relaxed it for up to 12 steps, towards 0.12 eV/Å. Atoms tagged 0 stayed where the potentials put them, and those tagged 2 moved as one body. A threshold shift is the vacuum step of a blank, which is the same stack with a layer of HfO₂, less this stack's. The learned potential is poor for open 4f shells, so it melted Lu in place of Yb, and only the DFT relaxation tells the two apart. There Yb is trivalent, with its 4f electrons held in the core, so their levels are left out of the gap. Our DFT code has no PAW file of Eu, Gd or Yb with 4f in the core, so VASP calculated these cells. The undoped ones are our DFT code's.", "check_against_measurements": "This method missed its check: for six elements, differences between mean shifts were 0.32 V off, where 0.25 was allowed and predicting no change gives 0.44. That supports a large change's direction, and not its size. The other quantities are unchecked. No measured shift was compared for Ba. No measured shift was compared for Yb.", "limits": "There is no silicon channel, gate metal or fixed charge, and the layer was put at the interface by hand. The potentials have no explicit long-range electrostatics. PET-MAD's energies favour large dipoles more than r²SCAN's do, so it probably exaggerates differences between layers. The slab's free faces can set its gap. The melt's height is fixed by an assumed volume for each oxide, which the added thickness mostly repeats.", "note": "This is one small glass. Its step scatters from glass to glass by 0.6 to 1.2 V, depending on the layer, so only the mean of many is a prediction. A state's shares are of its weight inside VASP's PAW spheres, and another division would give other shares.", "zero_of_the_shifts": "The blank only adds HfO₂ to HfO₂, which should shift nothing, yet its vacuum step lies 0.26 ± 0.05 V from that of the stack with no layer, for an unknown cause. So the zero of these shifts is unsure by about that much, and those from the blank were mostly more negative than the measured ones.", "threshold_shift_of_all_cells_V": {"mean": -0.688, "standard_error": 0.084, "cells": 128, "mean_from_the_stack_with_no_layer": -0.423}, "r2SCAN": {"vacuum_step_hafnia_less_silica_eV": -2.589, "slab_gap_eV": 3.676, "highest_filled_state_shares": {"O": 0.97, "Si": 0.01, "Hf": 0.0, "Ba": 0.01, "Yb": 0.01}, "lowest_empty_state_shares": {"O": 0.14, "Si": 0.0, "Hf": 0.85, "Ba": 0.0, "Yb": 0.0}, "threshold_shift_V": 1.36, "largest_force_left_eV_per_angstrom": 0.233, "dopants": {"Ba": {"effective_coordination_number": 4.59, "oxygen_bond_angstrom": 2.686, "share_of_its_oxygens_on_Si": 0.67, "share_of_its_oxygens_on_Hf": 0.22}, "Yb": {"effective_coordination_number": 4.69, "oxygen_bond_angstrom": 2.157, "share_of_its_oxygens_on_Si": 0.35, "share_of_its_oxygens_on_Hf": 0.52}}, "Si_O_Si_bridges": 42, "oxygens_on_one_Si": 12, "O_O_bonds": 0}, "structure_from_the_learned_potentials": {"cell_angstrom": [10.5, 10.5, 29.0], "elements": "O Si O O Si Si O O O O O Si O Si O Si O O Si O O O O Si Si O Si O Si O Si O O O Si Si O O Si O O O Si O Si O Si Si Si O O O Si Si O O O Si O O O O O O O Si O O O O O O O O O Hf Hf O O O O O O O O Hf O O O O O O O Hf O O O O O O Hf Hf O O O O Hf O Hf Hf O O O Hf Hf O O O O Hf O O O Hf O Hf O O O Hf Hf Hf O Hf O Hf O Hf Hf Hf Hf O O Hf Ba O O O O Yb O Yb Ba O O O O O Yb O Yb Yb Yb", "tags": "1000001100100110001011011011110010101011100100010011000011100010000010102122111222221221122212122111122111111221111212211121222222222211112211111111111111111111111", "positions_angstrom": [[8.357, 9.202, 9.498], [5.124, 1.172, 6.12], [5.323, 3.706, 8.458], [8.865, 1.651, 5.822], [7.66, 2.62, 6.341], [10.136, 1.412, 6.793], [7.538, 2.062, 12.493], [3.439, 0.173, 10.562], [8.237, 4.099, 6.089], [4.528, 6.225, 8.464], [0.898, 7.86, 12.377], [8.641, 9.618, 7.949], [7.549, 8.554, 5.098], [3.033, 0.623, 12.078], [3.035, 2.238, 11.87], [0.167, 6.698, 8.484], [8.772, 8.165, 7.247], [3.753, 8.69, 8.925], [2.779, 9.895, 9.306], [9.89, 0.076, 7.671], [8.97, 2.035, 10.156], [3.893, 10.357, 13.223], [0.75, 8.021, 7.687], [8.616, 5.177, 10.809], [0.437, 8.539, 10.959], [2.434, 0.303, 7.983], [7.478, 8.132, 10.439], [8.012, 6.572, 10.295], [2.33, 3.352, 10.855], [3.285, 4.101, 9.766], [5.025, 7.752, 8.508], [9.002, 6.321, 5.279], [6.287, 1.781, 10.165], [10.246, 2.674, 7.821], [10.428, 0.314, 12.655], [6.013, 2.256, 8.654], [9.786, 4.462, 9.891], [3.163, 4.462, 7.06], [10.157, 2.927, 9.459], [1.788, 4.483, 11.809], [7.366, 8.549, 11.975], [3.552, 1.296, 5.739], [1.809, 5.321, 6.758], [9.952, 9.751, 11.501], [9.44, 5.14, 6.307], [1.423, 5.681, 8.311], [2.34, 0.419, 6.374], [4.79, 3.076, 16.825], [8.935, 7.883, 5.639], [7.305, 10.165, 7.225], [1.458, 9.292, 9.987], [9.715, 10.339, 14.058], [4.047, 4.688, 8.452], [1.264, 8.144, 6.138], [5.156, 1.198, 7.757], [0.493, 4.634, 6.038], [6.059, 8.046, 9.672], [7.574, 2.432, 10.936], [1.577, 0.03, 12.692], [9.471, 5.82, 7.785], [0.996, 1.225, 5.968], [10.416, 8.448, 5.235], [4.613, 4.397, 15.962], [2.024, 6.709, 5.892], [6.22, 2.295, 5.629], [6.49, 9.203, 6.177], [7.465, 2.416, 7.946], [5.609, 8.139, 7.032], [10.464, 7.254, 10.013], [2.268, 9.375, 5.851], [1.142, 2.59, 10.013], [5.518, 10.246, 5.442], [4.41, 5.114, 23.852], [10.369, 1.889, 12.509], [6.894, 10.362, 22.085], [8.369, 3.363, 23.471], [9.585, 7.048, 19.801], [5.116, 8.596, 20.205], [3.068, 1.694, 20.032], [1.644, 3.359, 22.086], [4.412, 8.611, 23.849], [6.892, 3.364, 22.089], [9.617, 3.371, 21.884], [4.412, 1.612, 23.849], [10.435, 4.598, 14.503], [5.78, 5.114, 22.379], [4.37, 10.365, 21.892], [8.31, 1.501, 19.853], [8.424, 5.489, 16.629], [1.645, 6.859, 22.088], [1.97, 1.607, 23.899], [9.664, 1.615, 23.838], [5.753, 3.529, 18.19], [0.531, 5.11, 22.371], [5.774, 10.39, 18.291], [7.224, 8.614, 23.9], [1.969, 5.107, 23.901], [8.409, 5.311, 19.594], [0.781, 9.278, 15.811], [8.351, 0.254, 17.471], [1.746, 8.696, 17.534], [0.534, 8.609, 22.368], [4.366, 6.865, 21.893], [5.626, 5.05, 20.28], [8.362, 8.572, 19.232], [0.333, 10.348, 18.141], [6.973, 1.576, 18.222], [0.866, 1.795, 16.565], [9.949, 0.492, 16.058], [0.535, 1.609, 22.368], [7.225, 1.612, 23.899], [0.6, 3.503, 18.505], [0.32, 1.57, 20.136], [9.492, 10.311, 19.667], [4.323, 3.302, 19.792], [1.97, 8.611, 23.899], [2.967, 7.096, 18.45], [6.894, 6.862, 22.089], [1.647, 10.36, 22.083], [1.664, 1.543, 18.466], [3.177, 4.945, 19.713], [1.659, 5.146, 16.713], [9.663, 5.115, 23.845], [9.499, 3.313, 19.758], [9.665, 8.611, 23.84], [8.37, 6.861, 23.472], [4.365, 3.368, 21.894], [9.617, 6.864, 21.884], [7.223, 5.112, 23.902], [3.115, 3.358, 23.478], [8.371, 10.361, 23.469], [5.782, 1.612, 22.378], [9.62, 10.363, 21.884], [3.117, 10.359, 23.475], [0.224, 8.7, 20.33], [7.213, 5.094, 18.038], [5.646, 1.652, 20.124], [4.556, 6.699, 19.694], [3.116, 6.859, 23.478], [5.783, 8.613, 22.377], [4.376, 10.488, 19.744], [8.358, 3.219, 18.033], [0.299, 5.248, 20.274], [1.571, 5.461, 18.641], [8.619, 7.623, 14.0], [9.075, 2.227, 15.359], [3.479, 2.66, 17.752], [5.945, 6.753, 18.148], [2.832, 10.18, 18.451], [0.931, 5.746, 13.027], [7.421, 4.062, 10.834], [2.264, 8.83, 14.165], [6.377, 0.153, 13.87], [7.145, 8.801, 15.566], [0.372, 7.123, 18.238], [3.126, 8.299, 16.133], [2.517, 6.693, 14.123], [5.772, 1.877, 16.38], [6.89, 8.741, 17.564], [9.21, 5.29, 12.322], [9.172, 3.208, 13.446], [10.12, 3.877, 16.405], [3.322, 6.116, 15.907]]}, "structure_after_r2SCAN": {"cell_angstrom": [10.5, 10.5, 29.0], "elements": "O Si O O Si Si O O O O O Si O Si O Si O O Si O O O O Si Si O Si O Si O Si O O O Si Si O O Si O O O Si O Si O Si Si Si O O O Si Si O O O Si O O O O O O O Si O O O O O O O O O Hf Hf O O O O O O O O Hf O O O O O O O Hf O O O O O O Hf Hf O O O O Hf O Hf Hf O O O Hf Hf O O O O Hf O O O Hf O Hf O O O Hf Hf Hf O Hf O Hf O Hf Hf Hf Hf O O Hf Ba O O O O Yb O Yb Ba O O O O O Yb O Yb Yb Yb", "tags": "1000001100100110001011011011110010101011100100010011000011100010000010102122111222221221122212122111122111111221111212211121222222222211112211111111111111111111111", "positions_angstrom": [[8.377, 9.208, 9.5], [5.124, 1.172, 6.12], [5.323, 3.706, 8.458], [8.865, 1.651, 5.822], [7.66, 2.62, 6.341], [10.136, 1.412, 6.793], [7.72, 2.183, 12.478], [3.557, 0.247, 10.452], [8.237, 4.099, 6.089], [4.528, 6.225, 8.464], [0.913, 8.051, 12.352], [8.641, 9.618, 7.949], [7.549, 8.554, 5.098], [3.203, 0.72, 11.957], [3.19, 2.325, 11.788], [0.167, 6.698, 8.484], [8.772, 8.165, 7.247], [3.753, 8.69, 8.925], [2.822, 9.922, 9.277], [9.89, 0.076, 7.671], [9.008, 2.048, 10.123], [4.085, 10.437, 13.074], [0.75, 8.021, 7.687], [8.649, 5.209, 10.724], [0.428, 8.66, 10.908], [2.434, 0.303, 7.983], [7.506, 8.105, 10.399], [8.046, 6.572, 10.138], [2.348, 3.344, 10.796], [3.287, 4.178, 9.78], [5.025, 7.752, 8.508], [9.002, 6.321, 5.279], [6.326, 1.808, 10.182], [10.246, 2.674, 7.821], [10.596, 0.459, 12.553], [6.013, 2.256, 8.654], [9.848, 4.465, 9.865], [3.163, 4.462, 7.06], [10.208, 2.922, 9.44], [1.67, 4.382, 11.759], [7.491, 8.462, 11.959], [3.552, 1.296, 5.739], [1.809, 5.321, 6.758], [10.0, 9.922, 11.434], [9.44, 5.14, 6.307], [1.423, 5.681, 8.311], [2.34, 0.419, 6.374], [5.451, 3.401, 16.49], [8.935, 7.883, 5.639], [7.305, 10.165, 7.225], [1.498, 9.364, 9.974], [9.976, 10.526, 14.006], [4.047, 4.688, 8.452], [1.264, 8.144, 6.138], [5.156, 1.198, 7.757], [0.493, 4.634, 6.038], [6.052, 8.06, 9.691], [7.634, 2.489, 10.905], [1.742, 0.147, 12.544], [9.471, 5.82, 7.785], [0.996, 1.225, 5.968], [10.416, 8.448, 5.235], [5.221, 4.66, 15.554], [2.024, 6.709, 5.892], [6.22, 2.295, 5.629], [6.49, 9.203, 6.177], [7.465, 2.416, 7.946], [5.609, 8.139, 7.032], [10.505, 7.305, 10.022], [2.268, 9.375, 5.851], [1.213, 2.545, 9.927], [5.518, 10.246, 5.442], [5.097, 5.499, 23.51], [10.54, 2.031, 12.386], [7.581, 10.748, 21.742], [9.056, 3.748, 23.129], [10.265, 7.411, 19.478], [5.809, 8.986, 19.857], [3.731, 2.062, 19.709], [2.331, 3.745, 21.743], [5.099, 8.997, 23.506], [7.578, 3.749, 21.746], [10.304, 3.757, 21.542], [5.099, 1.998, 23.506], [10.663, 4.932, 14.312], [6.466, 5.499, 22.036], [5.057, 10.75, 21.549], [8.992, 1.872, 19.54], [8.942, 5.973, 16.45], [2.332, 7.245, 21.745], [2.657, 1.993, 23.556], [10.351, 2.0, 23.495], [6.364, 3.932, 17.854], [1.218, 5.495, 22.028], [6.387, 10.809, 17.981], [7.911, 8.999, 23.557], [2.656, 5.493, 23.558], [9.106, 5.673, 19.37], [1.346, 9.628, 15.585], [8.97, 0.526, 17.264], [2.35, 9.012, 17.259], [1.221, 8.994, 22.026], [5.053, 7.25, 21.551], [6.302, 5.42, 19.956], [9.02, 8.92, 19.0], [0.97, 10.705, 17.866], [7.632, 1.937, 17.885], [1.459, 2.134, 16.299], [10.512, 0.776, 15.853], [1.222, 1.994, 22.025], [7.912, 1.997, 23.556], [1.253, 3.866, 18.241], [0.993, 1.927, 19.832], [10.14, 10.665, 19.366], [4.985, 3.653, 19.452], [2.657, 8.996, 23.557], [3.524, 7.551, 18.335], [7.58, 7.248, 21.747], [2.334, 10.746, 21.74], [2.314, 1.88, 18.14], [3.875, 5.295, 19.308], [2.279, 5.427, 16.407], [10.35, 5.5, 23.502], [10.159, 3.657, 19.46], [10.352, 8.996, 23.497], [9.057, 7.246, 23.13], [5.052, 3.753, 21.551], [10.304, 7.249, 21.541], [7.91, 5.498, 23.56], [3.802, 3.744, 23.135], [9.058, 10.746, 23.127], [6.469, 1.997, 22.035], [10.307, 10.749, 21.541], [3.804, 10.744, 23.133], [0.919, 9.06, 19.995], [7.82, 5.468, 17.882], [6.317, 2.04, 19.801], [5.178, 7.079, 19.398], [3.803, 7.244, 23.135], [6.47, 8.998, 22.034], [5.011, 10.871, 19.409], [8.979, 3.625, 17.78], [1.028, 5.665, 19.957], [2.238, 5.837, 18.318], [8.881, 7.502, 14.059], [9.615, 2.517, 15.265], [4.153, 2.95, 17.423], [6.536, 7.1, 17.897], [3.477, 10.528, 18.115], [1.143, 5.942, 12.786], [7.45, 4.105, 10.752], [2.556, 8.97, 13.883], [6.69, 0.032, 13.512], [7.488, 8.985, 15.426], [0.99, 7.461, 17.878], [3.563, 8.388, 15.796], [2.882, 6.841, 13.673], [6.498, 2.235, 16.099], [7.45, 9.071, 17.416], [9.243, 5.39, 12.227], [9.39, 3.388, 13.325], [10.723, 4.144, 16.18], [3.846, 6.292, 15.37]]}, "run_times": ["melt and quench of 2 cells with the learned potential PET-MAD, 64 runs (163 atoms): 3,443 to 9,035 s each on 4 vCPUs (AMD EPYC, Intel Xeon).", "r²SCAN relaxation in VASP, 128 runs (163 atoms): 1,469 to 5,126 s each on 16 vCPUs (AMD EPYC, Intel Xeon).", "HSE06 single point in VASP, 4 runs (163 atoms): 1,320 to 2,649 s each on 16 vCPUs (AMD EPYC, Intel Xeon)."]}